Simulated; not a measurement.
{"material": "amorphous SiO₂/largely crystalline HfO₂ with an oxide layer of 75% Ag and 25% C", "family": "dipole layers between amorphous silica and largely crystalline hafnia", "design": {"dopant": "C", "codopant": "Ag", "share": 75}, "added_cations_1e14_per_cm2": {"Ag": 5.44, "C": 1.81}, "method": "Learned potentials made this structure. NEP89 quenched the two films, and PET-MAD relaxed them, and then, with every mass set to 25 u, melted the middle of the stack at 5000 K, held it at 3200 K for 4.5 ps, cooled it to 1400 K in 9 ps and then to 100 K, and relaxed it. r²SCAN at 500 eV (PAW, Γ point, dipole correction) then relaxed it for up to 12 steps, towards 0.12 eV/Å. Atoms tagged 0 stayed where the potentials put them, and those tagged 2 moved as one body. The undoped stacks' and crystalline oxides' values were calculated beforehand in the DFT code, with the same PAW files. A threshold shift is the vacuum step of a blank, which is the same stack with a layer of HfO₂, less this stack's. In trials with C alone, no chain of bonds joined the silica to the hafnia in 12 of 16 cells. The shift of such a cell is that of two separate faces with the oxide between them, and not of a bonded gate stack. About half of the carbon was free CO₂.", "check_against_measurements": "This method missed its check: for six elements, differences between mean shifts were 0.32 V off, where 0.25 was allowed and predicting no change gives 0.44. That supports a large change's direction, and not its size. The other quantities are unchecked. No measured shift was compared for Ag. No measured shift was compared for C.", "limits": "There is no silicon channel, gate metal or fixed charge, and the layer was put at the interface by hand. The potentials have no explicit long-range electrostatics. PET-MAD's energies favour large dipoles more than r²SCAN's do, so it probably exaggerates differences between layers. The slab's free faces can set its gap. The melt's height is fixed by an assumed volume for each oxide, which the added thickness mostly repeats.", "note": "This is one small glass. Its step scatters from glass to glass by 0.6 to 1.2 V, depending on the layer, so only the mean of many is a prediction. A state's shares are as the DFT code divides it among the atoms, and another division would give other shares.", "zero_of_the_shifts": "The blank only adds HfO₂ to HfO₂, which should shift nothing, yet its vacuum step lies 0.26 ± 0.05 V from that of the stack with no layer, for an unknown cause. So the zero of these shifts is unsure by about that much, and those from the blank were mostly more negative than the measured ones.", "threshold_shift_of_all_cells_V": {"mean": -0.906, "standard_error": 0.093, "cells": 125, "mean_from_the_stack_with_no_layer": -0.631}, "r2SCAN": {"vacuum_step_hafnia_less_silica_eV": -0.384, "slab_gap_eV": 2.689, "highest_filled_state_shares": {"O": 0.44, "Si": 0.0, "Hf": 0.02, "Ag": 0.53, "C": 0.01}, "lowest_empty_state_shares": {"O": 0.38, "Si": 0.02, "Hf": 0.08, "Ag": 0.51, "C": 0.01}, "threshold_shift_V": -1.012, "largest_force_left_eV_per_angstrom": 0.095, "dopants": {"Ag": {"effective_coordination_number": 2.97, "oxygen_bond_angstrom": 2.246, "share_of_its_oxygens_on_Si": 0.24, "share_of_its_oxygens_on_Hf": 0.82}, "C": {"effective_coordination_number": 2.46, "oxygen_bond_angstrom": 1.223, "share_of_its_oxygens_on_Si": 0.0, "share_of_its_oxygens_on_Hf": 0.4}}, "Si_O_Si_bridges": 44, "oxygens_on_one_Si": 8, "O_O_bonds": 0}, "structure_from_the_learned_potentials": {"cell_angstrom": [10.5, 10.5, 29.0], "elements": "O O Si O Si O O O O O Si Si O O O O O O O Si O O Si O O O O O Si O O O O Si O Si O Si O O Si O O O Si O O O Si O Si Si Si Si Si O O O O O O O O O Si Si Si Si O Si O Si O O O Hf O O O O O O O Hf Hf O O O O O Hf Hf O O O O O O Hf Hf O O Hf O Hf O O Hf Hf O Hf Hf O O Hf O Hf O O Hf O O O O O O Hf O Hf O O Hf O O O Hf O Hf Hf O O Hf Hf O Ag O O O Ag Ag Ag C Ag O O Ag O O C", "tags": "111011001000011111000100110010101011101010011011010000000011000001111111212212121112222111212211112111111221122112221222212122221122111211222112111111111111111", "positions_angstrom": [[3.199, 3.292, 11.578], [10.274, 4.602, 9.508], [1.21, 0.688, 9.213], [2.556, 7.418, 8.665], [3.02, 1.618, 11.52], [10.344, 9.384, 15.474], [2.048, 0.667, 7.838], [3.734, 3.728, 5.905], [1.241, 9.647, 9.762], [0.396, 8.59, 7.621], [4.088, 7.032, 8.315], [5.14, 9.681, 6.786], [4.251, 5.845, 7.228], [4.295, 0.545, 11.212], [4.656, 8.332, 11.86], [8.114, 4.306, 12.3], [0.43, 7.207, 9.961], [1.055, 5.23, 11.668], [7.866, 5.01, 7.516], [4.957, 4.532, 6.589], [5.914, 10.472, 7.988], [8.318, 10.376, 9.125], [1.022, 4.642, 8.479], [4.654, 8.32, 7.525], [6.418, 4.602, 14.221], [6.159, 9.164, 10.114], [7.579, 8.41, 7.816], [7.849, 2.363, 8.255], [7.567, 3.634, 13.664], [9.134, 9.117, 5.744], [2.362, 1.151, 12.901], [1.551, 3.405, 7.567], [7.117, 4.387, 9.87], [1.189, 8.236, 8.969], [6.691, 0.669, 15.51], [10.419, 5.826, 10.612], [6.346, 6.232, 11.657], [7.139, 3.821, 8.335], [3.631, 5.854, 11.661], [9.204, 5.132, 5.373], [2.557, 4.738, 11.118], [6.347, 9.361, 5.71], [3.873, 10.435, 6.113], [2.331, 4.845, 9.489], [5.337, 9.784, 11.381], [7.524, 7.031, 5.629], [4.222, 9.192, 14.787], [10.266, 1.444, 9.124], [2.306, 0.413, 6.255], [2.035, 1.551, 10.263], [7.704, 5.474, 5.967], [7.001, 9.549, 8.811], [0.225, 5.644, 5.76], [2.143, 3.384, 6.025], [7.676, 8.526, 6.191], [5.615, 3.677, 7.806], [6.231, 4.824, 5.561], [2.024, 1.841, 5.521], [4.941, 6.735, 9.623], [8.269, 1.543, 11.006], [0.423, 7.21, 5.304], [0.58, 5.734, 7.354], [1.295, 9.807, 5.589], [1.266, 4.502, 5.196], [0.193, 8.676, 6.029], [4.856, 6.816, 11.226], [7.586, 5.249, 11.139], [8.666, 1.413, 9.406], [8.89, 6.215, 10.988], [7.672, 0.98, 12.459], [6.544, 10.294, 12.328], [6.06, 1.819, 16.428], [9.172, 6.88, 21.97], [0.646, 3.566, 16.129], [7.422, 9.632, 23.743], [5.675, 8.344, 23.363], [1.788, 10.061, 17.543], [2.176, 4.36, 21.78], [5.684, 1.099, 17.82], [3.926, 1.95, 23.802], [2.323, 4.733, 18.284], [4.041, 0.477, 20.185], [5.434, 5.292, 17.78], [9.178, 3.101, 23.368], [0.424, 0.516, 22.269], [5.68, 4.352, 21.783], [0.428, 1.95, 23.797], [9.103, 1.209, 16.84], [3.772, 5.69, 20.18], [3.266, 8.34, 19.345], [9.173, 8.344, 23.362], [5.688, 4.877, 19.627], [3.919, 9.634, 23.737], [7.423, 7.192, 23.79], [4.422, 3.176, 19.701], [0.333, 0.379, 20.139], [7.016, 3.318, 19.572], [7.478, 5.838, 20.11], [7.424, 5.761, 22.263], [8.504, 10.316, 15.434], [4.742, 2.653, 15.899], [0.793, 8.323, 19.367], [5.737, 1.599, 19.675], [9.627, 2.736, 18.829], [2.226, 10.154, 19.549], [3.921, 7.194, 23.789], [3.924, 4.389, 23.735], [0.404, 8.727, 17.305], [9.224, 0.747, 19.024], [0.42, 9.635, 23.734], [3.922, 5.763, 22.263], [5.387, 4.687, 15.923], [7.509, 0.618, 20.071], [7.428, 1.948, 23.804], [3.924, 0.516, 22.275], [0.426, 4.391, 23.731], [2.036, 6.758, 19.329], [5.678, 9.602, 21.785], [2.175, 6.882, 21.965], [5.678, 3.098, 23.37], [2.177, 1.63, 21.981], [9.197, 9.454, 18.049], [5.674, 6.876, 21.973], [2.405, 7.777, 14.527], [2.171, 9.606, 21.779], [9.176, 4.355, 21.78], [2.177, 3.102, 23.366], [5.677, 1.627, 21.988], [9.139, 3.283, 16.617], [8.808, 3.445, 14.656], [9.175, 1.631, 21.984], [7.426, 0.513, 22.276], [0.408, 5.482, 20.088], [9.047, 5.003, 17.653], [3.487, 5.072, 15.482], [2.173, 8.346, 23.359], [2.107, 1.805, 18.987], [2.498, 3.464, 19.801], [0.423, 5.765, 22.258], [7.428, 4.388, 23.738], [9.168, 9.606, 21.783], [9.019, 4.506, 19.553], [1.828, 5.084, 16.444], [0.424, 7.195, 23.785], [3.496, 1.874, 14.473], [7.0, 3.158, 16.619], [7.64, 8.385, 15.339], [6.917, 2.231, 13.15], [5.159, 8.145, 18.587], [0.953, 0.116, 14.104], [1.662, 1.615, 16.641], [3.323, 8.476, 14.652], [7.122, 7.253, 13.487], [6.848, 8.125, 17.382], [1.357, 6.891, 17.237], [8.556, 8.009, 19.741], [6.092, 6.842, 15.676], [8.76, 0.37, 13.508], [6.814, 7.757, 16.189]]}, "structure_after_r2SCAN": {"cell_angstrom": [10.5, 10.5, 29.0], "elements": "O O Si O Si O O O O O Si Si O O O O O O O Si O O Si O O O O O Si O O O O Si O Si O Si O O Si O O O Si O O O Si O Si Si Si Si Si O O O O O O O O O Si Si Si Si O Si O Si O O O Hf O O O O O O O Hf Hf O O O O O Hf Hf O O O O O O Hf Hf O O Hf O Hf O O Hf Hf O Hf Hf O O Hf O Hf O O Hf O O O O O O Hf O Hf O O Hf O O O Hf O Hf Hf O O Hf Hf O Ag O O O Ag Ag Ag C Ag O O Ag O O C", "tags": "111011001000011111000100110010101011101010011011010000000011000001111111212212121112222111212211112111111221122112221222212122221122111211222112111111111111111", "positions_angstrom": [[3.17, 3.315, 11.587], [10.269, 4.591, 9.497], [1.209, 0.692, 9.22], [2.556, 7.418, 8.665], [3.003, 1.64, 11.532], [10.214, 9.579, 15.526], [2.048, 0.667, 7.838], [3.734, 3.728, 5.905], [1.249, 9.649, 9.758], [0.396, 8.59, 7.621], [4.088, 7.032, 8.315], [5.14, 9.681, 6.786], [4.251, 5.845, 7.228], [4.267, 0.566, 11.197], [4.639, 8.364, 11.848], [8.042, 4.398, 12.37], [0.417, 7.205, 9.944], [1.03, 5.243, 11.658], [7.866, 5.01, 7.516], [4.957, 4.532, 6.589], [5.914, 10.472, 7.988], [8.308, 10.387, 9.132], [1.022, 4.642, 8.479], [4.654, 8.32, 7.525], [6.252, 4.696, 14.242], [6.152, 9.188, 10.116], [7.579, 8.41, 7.816], [7.849, 2.363, 8.255], [7.412, 3.723, 13.704], [9.134, 9.117, 5.744], [2.347, 1.162, 12.908], [1.551, 3.405, 7.567], [7.116, 4.389, 9.875], [1.189, 8.236, 8.969], [6.558, 0.876, 15.596], [10.398, 5.826, 10.596], [6.324, 6.272, 11.648], [7.139, 3.821, 8.335], [3.607, 5.888, 11.65], [9.204, 5.132, 5.373], [2.537, 4.761, 11.123], [6.347, 9.361, 5.71], [3.873, 10.435, 6.113], [2.324, 4.855, 9.489], [5.324, 9.818, 11.38], [7.524, 7.031, 5.629], [4.158, 9.291, 14.754], [10.257, 1.432, 9.132], [2.306, 0.413, 6.255], [2.022, 1.564, 10.269], [7.704, 5.474, 5.967], [7.001, 9.549, 8.811], [0.225, 5.644, 5.76], [2.143, 3.384, 6.025], [7.676, 8.526, 6.191], [5.615, 3.677, 7.806], [6.231, 4.824, 5.561], [2.024, 1.841, 5.521], [4.938, 6.749, 9.622], [8.236, 1.581, 11.015], [0.423, 7.21, 5.304], [0.58, 5.734, 7.354], [1.295, 9.807, 5.589], [1.266, 4.502, 5.196], [0.193, 8.676, 6.029], [4.839, 6.845, 11.226], [7.554, 5.277, 11.146], [8.654, 1.422, 9.428], [8.871, 6.212, 10.954], [7.604, 1.077, 12.488], [6.512, 10.362, 12.321], [5.886, 2.003, 16.517], [8.917, 7.034, 22.068], [0.45, 3.814, 16.2], [7.167, 9.787, 23.842], [5.42, 8.498, 23.462], [1.576, 10.252, 17.645], [1.922, 4.515, 21.878], [5.485, 1.296, 17.906], [3.671, 2.104, 23.9], [2.1, 4.929, 18.338], [3.785, 0.659, 20.272], [5.207, 5.452, 17.858], [8.923, 3.256, 23.466], [0.169, 0.671, 22.367], [5.425, 4.506, 21.881], [0.173, 2.105, 23.895], [8.961, 1.422, 16.909], [3.508, 5.852, 20.268], [3.005, 8.521, 19.426], [8.918, 8.499, 23.46], [5.432, 5.044, 19.716], [3.664, 9.789, 23.836], [7.168, 7.347, 23.888], [4.163, 3.35, 19.786], [0.064, 0.537, 20.219], [6.748, 3.486, 19.66], [7.226, 5.999, 20.211], [7.169, 5.916, 22.362], [8.37, 10.504, 15.545], [4.575, 2.816, 15.943], [0.52, 8.471, 19.421], [5.494, 1.778, 19.773], [9.346, 2.923, 18.917], [1.982, 10.358, 19.652], [3.666, 7.349, 23.888], [3.669, 4.544, 23.834], [0.21, 8.909, 17.382], [8.979, 0.929, 19.096], [0.165, 9.79, 23.832], [3.667, 5.918, 22.362], [5.245, 4.855, 15.999], [7.275, 0.796, 20.157], [7.173, 2.102, 23.903], [3.67, 0.671, 22.374], [0.171, 4.545, 23.829], [1.803, 6.921, 19.392], [5.423, 9.757, 21.883], [1.92, 7.037, 22.064], [5.423, 3.253, 23.468], [1.922, 1.785, 22.08], [8.968, 9.673, 18.034], [5.419, 7.031, 22.072], [2.343, 7.882, 14.41], [1.916, 9.761, 21.878], [8.921, 4.51, 21.878], [1.922, 3.256, 23.464], [5.422, 1.782, 22.086], [8.96, 3.483, 16.718], [8.61, 3.527, 14.744], [8.92, 1.785, 22.082], [7.171, 0.668, 22.375], [0.184, 5.627, 20.173], [8.817, 5.205, 17.751], [3.347, 5.245, 15.559], [1.918, 8.501, 23.457], [1.83, 2.018, 19.098], [2.244, 3.683, 19.889], [0.168, 5.92, 22.356], [7.174, 4.543, 23.836], [8.913, 9.76, 21.881], [8.771, 4.703, 19.647], [1.669, 5.302, 16.493], [0.17, 7.349, 23.884], [3.342, 1.986, 14.538], [6.809, 3.355, 16.72], [7.489, 8.567, 15.443], [6.792, 2.332, 13.107], [4.874, 8.34, 18.616], [0.903, 0.254, 14.193], [1.428, 1.825, 16.726], [3.258, 8.579, 14.581], [7.0, 7.207, 13.617], [6.593, 8.319, 17.453], [1.201, 7.104, 17.268], [8.429, 8.264, 19.886], [6.014, 6.953, 15.738], [8.653, 0.521, 13.595], [6.661, 7.932, 16.27]]}, "run_times": ["melt and quench of 2 cells with the learned potential PET-MAD, 64 runs (159 atoms): 2,135 to 7,452 s each on 4 vCPUs (AMD EPYC, Intel Xeon).", "r²SCAN relaxation, 126 runs (159 atoms): 114 to 886 s each on 16 vCPUs (AMD EPYC, Intel Xeon).", "HSE06 single point, 4 runs (159 atoms): 567 to 666 s each on 16 vCPUs (AMD EPYC, Intel Xeon)."]}